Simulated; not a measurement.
{"defect": "La in place of Ti", "place": "in the electrode's outer plane at interface 1", "stack": "monoclinic HfO₂(010) between TiN(001) electrodes with 3.7 more O per nm²", "series": ["The electrode's outermost Ti site at interface 1, in a stack of monoclinic HfO₂(010) between TiN(001) electrodes with 3.7 more O per nm², by what takes it", "La in place of Ti, in a stack of monoclinic HfO₂(010) between TiN(001) electrodes with 3.7 more O per nm², by its depth"], "model": "The clean cell has 296 atoms and an area of 107 Å², with sides of 10.6 and 10.7 Å. It repeats the electrode and the oxide with no vacuum, so it's a shorted capacitor with two interfaces, whose outer planes of metal are 21.8 Å apart. The electrode is 5 atomic planes of rock-salt TiN(001). It's strained by +2.5% and −3.0% in the plane, to fit the oxide, which has r²SCAN's lattice. The oxide has 4 O atoms beyond its formula for each interface. From interface 1 to 2, its planes of 8 cations have 12, 16, 16, 16, 16, 16, 16 and 12 O atoms before, between and after them. The learned potential PET-MAD annealed its faces from 2200 K, with springs that kept the electrode whole and the layers from mixing. r²SCAN took the lowest of 3 such stacks, tried 14 local disturbances on it (none of the last round lowered it by over 0.06 eV), and relaxed its atoms and period. It is one model, and a real interface has many structures. ", "method": "Plane-wave PAW DFT, with waves that fade out about a cutoff of 510 eV and end at 561, a shifted 2×2×1 k-mesh and 0.2 eV of Gaussian smearing, extrapolated to none. The meta-GGA r²SCAN relaxed all the atoms. The screened hybrid HSE06, the meta-GGA LAK and the GGA PBEsol are single points on its structures. Each functional's last run had a search for lower electronic states, and a free spin unless a note says otherwise. A hybrid gives the oxide the widest gap of these, and is the least suited to the metal. The learned potential PET-MAD relaxed 12 starts at this site. r²SCAN relaxed 4 of the resulting forms. Before r²SCAN's lowest form was chosen, another learned potential relaxed 64 distortions of the best so far, which gave no new form to try. The lattice is the clean stack's. Every formation energy includes r²SCAN's step to a 4×4×1 mesh, which is −0.02 eV. The oxide's band edges are its bulk's in the same functional, lined up by the potential at its inner atoms. The cell is neutral, so any charge on the defect comes from the electrodes, whose Fermi level sets it. Every value is for this cell's 9.4 × 10¹³ defects per cm², with no correction to a lone defect. Inside the oxide that density favours smaller charges, lowers a positive defect's levels and raises a negative one's. No value has vibrations or temperature.", "known_errors": "Against 10 measured barriers for electrons, in stacks with stoichiometric interfaces, HSE06 was 1.34 eV off on average (42% of their size), mostly too low. That failed our check, as it did no better between like cases than predicting no change. Against 8 measured barriers for electrons, in stacks with oxidised interfaces, HSE06 was 0.80 eV off on average (25% of their size), mostly too low. That failed our check, as it did no better between like cases than predicting no change. A defect's shift of the barrier had the measured sign in 9 of 9 cases in HSE06, as a median over sites, though 7 of those medians were under 0.1 eV. No formation energy or size of a shift was checked. Where this model's barriers differ from a real gate's, a defect inside the oxide can take another charge there, and its energy differs by about its charge times that. In r²SCAN, doubling the cell's area (at one k-point) lowered the formation energies of charged defects inside the oxide by 0.07 to 0.21 eV in HfO₂ (four cases, averaging 3.5% of their mean size) and by 0.4 to 0.5 eV in SiO₂ (three, 23%). It moved two in amorphous Al₂O₃ by −0.1 and +0.7 eV, the second of which had rebuilt the small cell's glass, and two at an interface by up to 0.06 eV. A harder search, from other random starts, agreed within 0.02 eV in 22 of 23 sampled cases, and lowered one O vacancy in a glass by 1.4 eV (23%). Both used only PET-MAD. Further starts from another learned potential lowered 5 of 50 cases by over 0.1 eV, by a median of 0.4 eV (19%) and up to 4.8, and the method says whether this case had those. No search annealed, so a lower form can still be missed, above all in a glass.", "notes": ["The barrier's shift is this form's, and not the defect's in general. In r²SCAN another form is 0.03 eV higher, and at this cell's density shifts it by +0.15 eV instead of −0.22."], "conventions": "A formation energy exchanges atoms with double hcp La and hcp Ti. A solid element has its r²SCAN structure and no spin, and a hybrid's energy for a metal is a doubtful zero. Edges and peaks count from the Fermi level, and the near atoms' places from the defect, with z rising through the oxide from interface 1 to 2. The barrier runs from the Fermi level to the oxide's conduction edge. The bands' shift fades towards a far electrode because the two are shorted. The barrier's shift follows that of the bands back to the nearer interface, and a positive one raises the electrode's effective work function.", "the_site_in_the_clean_stack_in_r²SCAN": [{"atom": "Ti118", "bonds_angstrom": ["O 1.98", "N 2.06", "N 2.08", "N 2.12", "N 2.15", "N 2.19"], "bader_charge": 2.02}], "formation_energy_eV": {"HSE06": 1.65, "LAK": 2.51, "r²SCAN": 1.91, "PBEsol": 1.6}, "electron_barrier_of_the_clean_interface_eV": {"HSE06": 1.96, "LAK": 1.81, "r²SCAN": 1.71, "PBEsol": 1.47}, "shift_of_that_barrier_eV": {"HSE06": -0.23, "LAK": -0.24, "r²SCAN": -0.22, "PBEsol": -0.2}, "agreement_of_the_functionals": {"formation_energy": "the same sign in all, with a spread of 0.91 eV, or 47% of its mean size", "shift_of_the_barrier": "the same sign in all, with a spread of 0.04 eV, or 18% of its mean size"}, "relaxed_structure": {"r²SCAN": {"bonds_angstrom": {"La297": {"O123": 2.21, "N107": 2.34, "N106": 2.37, "N102": 2.42, "N116": 2.5, "O292": 2.61, "N88": 2.7}}, "broken_bonds_angstrom": {"Hf134–O292": 2.89}, "largest_move_of_a_host_atom_angstrom": {"within 5 Å": 0.82, "beyond": 0.39}, "near_atoms_angstrom": {"La297": [0.0, 0.0, 0.0], "O123": [1.17, -0.28, 1.86], "N107": [-2.19, 0.41, -0.73], "N106": [0.34, 2.25, -0.66], "N102": [2.23, -0.6, -0.72], "N116": [-0.2, -2.38, -0.72], "O292": [-1.46, -1.64, 1.41], "N88": [0.05, -0.08, -2.7], "Ti119": [-2.3, -1.88, -0.37], "Ti105": [2.54, 1.8, -0.48], "Ti111": [-1.83, 2.52, -0.59], "Hf130": [0.21, -1.86, 2.64], "Ti114": [1.81, -2.74, -0.54], "Ti92": [-2.0, 0.32, -2.7], "O128": [-2.05, 2.31, 1.4], "Ti91": [0.37, 2.04, -2.7], "Ti87": [2.1, -0.5, -2.67]}}}, "other_minima_without_the_electronic_search": {"r²SCAN": [{"eV_higher": 0.03, "bonded_to": "five N and four O"}]}, "electrons": {"HSE06": {"oxide_edges_nearest_the_defect_in_the_clean_stack_eV": {"valence": -3.72, "conduction": 1.96}, "bader_charges": {"La297": 1.94, "O123": -1.34, "N107": -1.65, "N106": -1.69, "N102": -1.64, "N116": -1.65, "O292": -1.34}, "their_changes_from_the_clean_stack": {"O123": 0.01, "N107": 0.07, "N106": 0.03, "N102": 0.06, "N116": 0.1, "O292": -0.01}, "spin_on_the_near_atoms_muB": 0.32, "shift_of_the_oxide's_bands_eV_by_distance_from_that_interface": {"4 Å": -0.16, "8 Å": -0.14, "11 Å": -0.08, "14 Å": -0.03, "17 Å": 0.02}}, "LAK": {"oxide_edges_nearest_the_defect_in_the_clean_stack_eV": {"valence": -2.99, "conduction": 1.81}, "bader_charges": {"La297": 1.94, "O123": -1.34, "N107": -1.66, "N106": -1.7, "N102": -1.64, "N116": -1.66, "O292": -1.33}, "their_changes_from_the_clean_stack": {"O123": 0.0, "N107": 0.07, "N106": 0.03, "N102": 0.07, "N116": 0.1, "O292": -0.01}, "spin_on_the_near_atoms_muB": 0.0, "shift_of_the_oxide's_bands_eV_by_distance_from_that_interface": {"4 Å": -0.17, "8 Å": -0.15, "11 Å": -0.09, "14 Å": -0.04, "17 Å": 0.01}}, "r²SCAN": {"oxide_edges_nearest_the_defect_in_the_clean_stack_eV": {"valence": -2.87, "conduction": 1.71}, "bader_charges": {"La297": 1.9, "O123": -1.32, "N107": -1.61, "N106": -1.65, "N102": -1.59, "N116": -1.61, "O292": -1.31}, "their_changes_from_the_clean_stack": {"O123": 0.0, "N107": 0.07, "N106": 0.03, "N102": 0.06, "N116": 0.1, "O292": -0.01}, "spin_on_the_near_atoms_muB": 0.0, "shift_of_the_oxide's_bands_eV_by_distance_from_that_interface": {"4 Å": -0.16, "8 Å": -0.14, "11 Å": -0.08, "14 Å": -0.04, "17 Å": 0.01}}, "PBEsol": {"oxide_edges_nearest_the_defect_in_the_clean_stack_eV": {"valence": -2.5, "conduction": 1.47}, "bader_charges": {"La297": 1.81, "O123": -1.26, "N107": -1.52, "N106": -1.56, "N102": -1.51, "N116": -1.52, "O292": -1.25}, "their_changes_from_the_clean_stack": {"O123": 0.0, "N107": 0.06, "N106": 0.02, "N102": 0.05, "N116": 0.09, "O292": 0.0}, "spin_on_the_near_atoms_muB": 0.0, "shift_of_the_oxide's_bands_eV_by_distance_from_that_interface": {"4 Å": -0.14, "8 Å": -0.12, "11 Å": -0.07, "14 Å": -0.03, "17 Å": 0.01}}}, "run_times": ["search of the defect's forms with the learned potential PET-MAD (296 atoms): 227 s on 16 vCPUs (AMD EPYC).", "relaxation with r²SCAN, 6 runs (296 atoms): 136 to 917 s each on 16 vCPUs (AMD EPYC).", "single point with r²SCAN, 4 runs (296 atoms): 256 to 1,263 s each on 32 vCPUs (AMD EPYC).", "relaxations with a learned potential, and not DFT (296 atoms): 13 s on one shared H100.", "single point with HSE06 (296 atoms): 221 s on one H100.", "single point with HSE06 (296 atoms): 269 s on one H200.", "single point with LAK, 2 runs (296 atoms): 731 to 1,353 s each on 32 vCPUs (AMD EPYC).", "single point with PBEsol, 2 runs (296 atoms): 474 to 1,078 s each on 32 vCPUs (AMD EPYC)."]}